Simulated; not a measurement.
{"formula": "NH4CoPO4·H2O", "space_group": "Pnma", "property": "effective masses", "method": {"name": "r²SCAN+U+rVV10 without spin–orbit coupling or phonons, as the bare bands' conductivity masses, averaged over each edge's carriers at 300 K", "program": "The DFT code and BoltzTraP2 26.3.1"}, "notes": ["The layers lie in the bc plane.", "A carrier's mass is the harmonic mean over directions.", "The distance to the next band is the least at one k-point, among the states within 0.1 eV of the edge.", "The moments are held in their order, which a real crystal may have lost at 300 K. Another order, even of nearly the same energy, can halve or double a heavy mass.", "Values are capped at 50 mₑ. A heavier mass is only rough, and the interpolation's noise can make it far too light.", "These masses can depend strongly on the U, and with the same U two codes differed by a quarter in one of our tests. Real carriers in such a crystal may hop as small polarons, which are left out.", "Coordinates of k are in the reciprocal axes of the conventional cell.", "The remaining notes are on the crystal's structure and ground state.", "In our tests on oxides, the gap in r²SCAN with a U missed measured ones by 0.5 eV on average, and was about as often too wide as too narrow.", "r²SCAN+U+rVV10 can choose the wrong magnetic order, or give one to a crystal that really has none."], "caution": "Some of these results are doubtful; see the notes after them.", "structure": {"cell": {"a": 17.42, "b": 5.594, "c": 4.752}, "sites": [["N", "4c", 0.014, 0.25, 0.2434], ["H", "4c", 0.4778, 0.25, 0.4315], ["H", "4c", 0.4818, 0.25, 0.071], ["H", "8d", 0.0472, 0.0982, 0.2408], ["H", "8d", 0.155, 0.1111, 0.8164], ["Co", "4c", 0.2371, 0.25, 0.3897], ["P", "4c", 0.3467, 0.25, 0.817], ["O", "4c", 0.1474, 0.25, 0.6947], ["O", "4c", 0.333, 0.25, 0.1319], ["O", "4c", 0.4335, 0.25, 0.7567], ["O", "8d", 0.1914, 0.5302, 0.1692]], "relaxed_in": "r²SCAN+U+rVV10 (U = 2.3 eV on Co)", "starting_structure": "a calculated one from the Materials Project"}, "values": {"electron_mass_mₑ": 33, "electron_masses_by_direction_mₑ": {"along b": 11, "along a": "over 50", "along c": "over 50"}, "electron_mass_within_layers_mₑ": 22, "electron_density_of_states_mass_mₑ": 24, "effective_density_of_conduction_states_at_300_K_per_cm3": 2.9e+21, "conduction_bottom_at": "zone-boundary point k = (0, 0, 0.5)", "distance_to_the_next_conduction_band_of_its_spin_eV": 0.0, "hole_mass_mₑ": 3.1, "hole_masses_by_direction_mₑ": {"along b": 1.4, "along c": 3.8, "along a": "over 50"}, "hole_mass_within_layers_mₑ": 2.1, "hole_density_of_states_mass_mₑ": 4.9, "effective_density_of_valence_states_at_300_K_per_cm3": 2.7e+20, "valence_top_at": "Γ", "distance_to_the_next_valence_band_of_its_spin_eV": 0.0}, "ground_state": {"method": "r²SCAN+U+rVV10", "program": "dft", "energy_above_hull_meV_per_atom": 0, "magnetic_order": "antiferromagnetic"}, "notes_on_the_results": {"notes": ["The conduction band comes within 0.02 eV of its bottom at Γ too.", "Electrons, whose edge lies at the zone-boundary point k = (0, 0, 0.5): 10.9 mₑ along b, 5400 along a and 6500 along c, with a harmonic mean of 32.6. Within the layers the mass runs from 10.9 mₑ along b to 6500 along c, with a harmonic mean of 21.8, or 17.9 with the heavier counted as 50. Their band comes within 0.02 eV of that edge at Γ, where the gap counts as direct. Their density-of-states mass, with all bands and valleys, is 23.7 mₑ. Two bands of one spin meet at the edge.", "Holes, whose edge lies at Γ: 1.41 mₑ along b, 3.80 along c and 3900 along a, with a harmonic mean of 3.08. Within the layers the mass runs from 1.41 mₑ along b to 3.80 along c, with a harmonic mean of 2.06. Their density-of-states mass, with all bands and valleys, is 4.88 mₑ. Two bands of one spin meet at the edge."], "on_the_method": {"known_error": "We have no test on magnets or on bands as narrow as its electrons' and holes', whose masses depend strongly on the functional and the U, and whose real carriers often hop as small polarons."}}, "run_times": {"this_property": ["r²SCAN+U+rVV10 single point with band energies, 4 runs (56 atoms, 100 k-points, spin-polarised): from 93 s (bands at 32 k-points) to 4.6 min (bands at 320 k-points) on 16 vCPUs (AMD EPYC), summing to 12 min.", "BoltzTraP2, band interpolation and Boltzmann transport (56 atoms, 10 bands, 90 irreducible k-points): 4 s on 4 vCPUs (Intel Xeon).", "Together these used 3.3 vCPU-hours."]}}